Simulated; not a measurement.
{"formula": "Zr3CoP2", "space_group": "P2_1/m", "property": "electric field gradients and quadrupole couplings", "method": {"name": "r²SCAN", "program": "dft", "known_error": "In our tests on 74 crystals, 83 quadrupole couplings of various elements lay typically 10% from the measured ones, and within 25% four times in five, though small ones can be far off."}, "notes": ["The gradients are for atoms at rest. Vzz is the tensor's principal value of largest size. A coupling is the size of eQVzz/h, for the isotope's tabulated quadrupole moment Q (Stone, IAEA, INDC(NDS)-0833, 2021). A site's number counts its element's sites in the structure's order."], "caution": "Some of these results are doubtful; see the notes after them.", "structure": {"cell": {"a": 10.433, "b": 3.687, "c": 10.449, "beta": 92.52}, "sites": [["Zr", "2e", 0.054, 0.25, 0.3776], ["Zr", "2e", 0.2109, 0.25, 0.7144], ["Zr", "2e", 0.3728, 0.25, 0.4322], ["Zr", "2e", 0.5575, 0.25, 0.1246], ["Zr", "2e", 0.6926, 0.25, 0.82], ["Zr", "2e", 0.8893, 0.25, 0.061], ["Co", "2e", 0.1463, 0.25, 0.146], ["Co", "2e", 0.6249, 0.25, 0.383], ["P", "2e", 0.3009, 0.25, 0.9886], ["P", "2e", 0.4713, 0.25, 0.6845], ["P", "2e", 0.8153, 0.25, 0.4815], ["P", "2e", 0.9661, 0.25, 0.8119]], "relaxed_in": "r²SCAN", "starting_structure": "a calculated one from the Alexandria database"}, "values": {"sites": {"Zr1": {"Vzz_1e21_V_per_m2": -2.29, "asymmetry": 0.82, "isotope": "91Zr", "quadrupole_coupling_size_MHz": 9.73, "highest_NQR_line_MHz": 2.65}, "Zr2": {"Vzz_1e21_V_per_m2": 7.57, "asymmetry": 0.0, "isotope": "91Zr", "quadrupole_coupling_size_MHz": 32.2, "highest_NQR_line_MHz": 9.67}, "Zr3": {"Vzz_1e21_V_per_m2": -1.49, "asymmetry": 0.3, "isotope": "91Zr", "quadrupole_coupling_size_MHz": 6.34, "highest_NQR_line_MHz": 1.87}, "Zr4": {"Vzz_1e21_V_per_m2": -2.73, "asymmetry": 0.44, "isotope": "91Zr", "quadrupole_coupling_size_MHz": 11.6, "highest_NQR_line_MHz": 3.37}, "Zr5": {"Vzz_1e21_V_per_m2": 9.52, "asymmetry": 0.21, "isotope": "91Zr", "quadrupole_coupling_size_MHz": 40.5, "highest_NQR_line_MHz": 12.1}, "Zr6": {"Vzz_1e21_V_per_m2": 2.32, "asymmetry": 0.32, "isotope": "91Zr", "quadrupole_coupling_size_MHz": 9.87, "highest_NQR_line_MHz": 2.9}, "Co1": {"Vzz_1e21_V_per_m2": -3.23, "asymmetry": 0.29, "Vzz_axis": "along b", "isotope": "59Co", "quadrupole_coupling_size_MHz": 32.8, "highest_NQR_line_MHz": 6.96}, "Co2": {"Vzz_1e21_V_per_m2": 1.14, "asymmetry": 0.39, "Vzz_axis": "at 50° to its shortest bond (to P)", "isotope": "59Co", "quadrupole_coupling_size_MHz": 11.6, "highest_NQR_line_MHz": 2.44}, "P1": {"Vzz_1e21_V_per_m2": -2.21, "asymmetry": 0.8}, "P2": {"Vzz_1e21_V_per_m2": 1.52, "asymmetry": 0.28}, "P3": {"Vzz_1e21_V_per_m2": 1.95, "asymmetry": 0.58}, "P4": {"Vzz_1e21_V_per_m2": 0.84, "asymmetry": 0.36}}}, "ground_state": {"method": "r²SCAN", "program": "dft", "energy_above_hull_meV_per_atom": 0, "magnetic_order": "none"}, "notes_on_the_results": {"notes": ["By Löwdin's projections, Co1's d orbitals hold 7.98 electrons, and dxy + dx²−y² − (dxz + dyz)/2 − dz² is −0.04, with z along the axis of Vzz; Co2's d orbitals hold 7.99 electrons, and dxy + dx²−y² − (dxz + dyz)/2 − dz² is +0.03, with z along the axis of Vzz. These counts move charge from anions to cations, so they compare only between sites with like neighbours, and to about 0.03 electron. A positive imbalance makes Vzz more positive, but uneven p orbitals, which aren't counted, often outweigh it.", "At Zr1, Zr2, Zr3, Zr4, Zr5, Zr6, P1, P2, P3 and P4, a coarser mesh of k-points may change the gradient by up to a quarter, or by 0.04 × 10²¹ V/m² where it is small.", "Where the asymmetry is near 1, Vzz's sign and axis say little.", "The remaining notes are on the crystal's structure and ground state.", "The crystal's relaxation began in space group Pnma with 24 atoms in the primitive cell, and didn't keep that symmetry."]}, "run_times": {"this_property": ["r²SCAN single point with electric field gradients, 2 runs (24 atoms): 3.0 min (224 k-points) and 15 min (468 k-points) on 4 vCPUs (Intel Xeon).", "r²SCAN single point (24 atoms, 224 k-points): 3.7 min on 4 vCPUs (Intel Xeon).", "Together these used 88 vCPU-minutes."]}}